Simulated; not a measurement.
{"formula": "Cs2Rb3TlCl6", "space_group": "C2/m", "property": "relaxed structure and formation energy", "method": {"name": "r²SCAN+rVV10", "program": "our DFT code"}, "notes": ["A learned potential took the relaxation's first steps, and DFT finished it. No distortion of lower symmetry was looked for, except any that an order of spins or orbitals brings, so the crystal may be unstable against one.", "The values with spin–orbit coupling rest on a further run, with no atom moved. All the others leave it out. In our tests on six compounds, our DFT code and VASP differed by 0.01 eV per atom on average in the coupling's effect on the formation energy.", "The hull is built from a list of measured and predicted phases of these elements, in the same method. Most of those were relaxed by a learned potential and then loosely by DFT, which in a few left the potential's cell as it was.", "Without spin–orbit coupling, which lowers free atoms of Tl, Pb, Bi and Po, the cohesive energy is too high.", "A label such as Rb1 counts that element's sites, in the structure's order.", "The formation energy is relative to bcc Cs, bcc Rb, hcp Tl and Cl₂ molecules.", "Our list of phases has no other structure of this formula, so none was compared.", "Without spin–orbit coupling, the gap in r²SCAN+rVV10 of a halide of Tl or Pb is typically about 10% too narrow.", "With spin–orbit coupling a gap in r²SCAN+rVV10 is usually too narrow, so it needn't be nearer the real one than the gap without."], "structure": {"cell": {"a": 20.499, "b": 4.682, "c": 9.428, "beta": 103.76}, "sites": [["Cs", "4i", 0.3349, 0, 0.1694], ["Rb", "2a", 0, 0, 0], ["Rb", "4i", 0.3327, 0, 0.6639], ["Tl", "2c", 0, 0, 0.5], ["Cl", "4i", 0.1628, 0, 0.094], ["Cl", "4i", 0.164, 0, 0.5703], ["Cl", "4i", 0.4954, 0, 0.7425]], "relaxed_in": "r²SCAN+rVV10", "before_relaxation": {"source": "a calculated one from the Alexandria database", "space_group": "C2/m", "cell": {"a": 20.952, "b": 4.803, "c": 9.623, "beta": 103.37}, "sites": [["Cs", "4i", 0.3345, 0, 0.1697], ["Rb", "2a", 0, 0, 0], ["Rb", "4i", 0.3342, 0, 0.6644], ["Tl", "2c", 0, 0, 0.5], ["Cl", "4i", 0.1628, 0, 0.0919], ["Cl", "4i", 0.1641, 0, 0.5717], ["Cl", "4i", 0.4967, 0, 0.7427]]}}, "values": {"formation_energy_eV_per_atom": -2.094, "energy_above_hull_meV_per_atom": 30, "cohesive_energy_eV_per_atom": 3.28, "band_gap_eV": 4.57, "gap_is_direct": false, "least_direct_gap_eV": 4.62, "density_g_per_cm3": 3.55, "volume_Å3_per_atom": 36.62, "magnetic_order": "none", "formation_energy_with_spin_orbit_eV_per_atom": -2.079, "band_gap_with_spin_orbit_eV": 4.29, "least_direct_gap_with_spin_orbit_eV": 4.32, "dimensions_of_bonding": 3, "is_polar": false, "nearest_neighbours_Å": {"Rb–Cl": 3.23, "Tl–Cl": 3.27, "Cs–Cl": 3.38}, "neighbours": {"Cs": "6 Cl at 3.38 to 3.43 Å [CsCl₆ octahedron, angles 86 to 93°]", "Rb1": "6 Cl (2 at 3.24 and 4 at 3.36 Å) [RbCl₆ octahedron]", "Rb2": "6 Cl at 3.23 to 3.36 Å [RbCl₆ octahedron]", "Tl": "6 Cl (2 at 3.27 and 4 at 3.29 Å) [TlCl₆ octahedron, angles 87 to 93°]", "Cl1": "3 Rb (1 at 3.24 and 2 at 3.26 Å) and 3 Cs (2 at 3.42 and 1 at 3.43 Å)", "Cl2": "3 Rb (2 at 3.23 and 1 at 3.36 Å), 1 Tl at 3.27 Å and 2 Cs at 3.39 Å", "Cl3": "3 Rb (1 at 3.24 and 2 at 3.36 Å), 2 Tl at 3.29 Å and 1 Cs at 3.38 Å"}, "lowest_mixture_of_other_formulas": [{"formula": "RbCl", "space_group": "Pm-3m", "share_of_atoms": 0.5, "formation_energy_eV_per_atom": -2.282, "structure_is_from": "the Materials Project"}, {"formula": "CsCl", "space_group": "Pm-3m", "share_of_atoms": 0.333, "formation_energy_eV_per_atom": -2.341, "structure_is_from": "the Materials Project"}, {"formula": "TlCl", "space_group": "Pm-3m", "share_of_atoms": 0.167, "formation_energy_eV_per_atom": -1.214, "structure_is_from": "the Materials Project"}], "energy_above_that_mixture_meV_per_atom": 30}, "notes_on_the_results": {"notes": ["Through its 6 Cl, Tl shares edges with 2 Tl. That count leaves out Cs and Rb.", "The RbCl in the mixture lies 5 meV per atom below its usual form, which is in space group Fm-3m (COD 9009736).", "No moments survive from a start with parallel spins.", "The band gap is indirect, from a point near k = (0.96, 0.26, −0.02) to the zone-boundary point k = (0, 0, 0.5). The least direct gap lies at the zone-boundary point k = (0, 0, 0.5). Here k is in the reciprocal axes of the conventional cell."], "on_the_method": {"known_error": "On compounds with a large volume per atom in our tests, it missed measured formation enthalpies by 0.06 eV per atom and volumes by 1.7% on average. Its competing phases and elements may have used any of our builds. Put on one zero, their energies agreed within 0.13 meV per atom in nine of ten, but about one magnetic run in fifty ended in another state."}}, "run_times": {"relaxation_and_ground_state": ["The learned potential PET-MAD, first guess at the structure, which DFT may not use (12 atoms): 10 s on 4 vCPUs (AMD EPYC).", "Our DFT code, r²SCAN+rVV10 single point, 2 runs (12 atoms): 9 s (15 k-points) and 36 s (24 k-points, spin-polarised) on 4 vCPUs (Intel Xeon).", "Our DFT code, r²SCAN+rVV10 relaxation, 2 runs (12 atoms): 11 s (96 k-points, 2 steps) and 14 s (24 k-points, 6 steps) on 16 vCPUs (Intel Xeon).", "Our DFT code, r²SCAN+rVV10 single point with band energies, 2 runs (12 atoms, 24 k-points): 10 s (bands at 63 k-points) and 12 s (bands at 76 k-points) on 16 vCPUs (Intel Xeon).", "Our DFT code, r²SCAN+rVV10 single point with band energies (12 atoms, 24 k-points, bands at 15 k-points): 13 s on 4 vCPUs (Intel Xeon).", "Our DFT code, r²SCAN+rVV10+SOC single point with band energies, 2 runs (12 atoms, 15 k-points): 13 s (with a search for the band edges over many further k-points) and 15 s (bands at 12 k-points) on 16 vCPUs (Intel Xeon).", "Together these used 25 vCPU-minutes."]}}